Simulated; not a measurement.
{"formula": "KB3O5", "space_group": "P2_1/c", "property": "relaxed structure and ground state", "method": {"name": "r²SCAN+D4", "program": "dft", "in_general": "The crystal is relaxed with density functional theory in a plane-wave PAW code, using r²SCAN+D4, with spin. That is r²SCAN, a meta-GGA functional, with the D4 correction for dispersion forces. DFT starts from a learned potential's guess (PET-MAD or PET-OMat) where that lies near the starting structure, and from the starting structure too where the guess goes far. A few collinear magnetic orders are tried wherever a moment survives, and the relaxation keeps the starting symmetry unless such an order lowers it. All this is at 0 K, for perfectly ordered crystals, without zero-point energy, spin–orbit coupling or a Hubbard U. D4 adds an attraction between pairs of atoms, whose strength goes by their elements, their numbers of neighbours and their estimated charges, and a term for triples. For many elements the pairs' strength can change abruptly with the number of neighbours, which put steps of up to 40 meV per atom in the energies of their measured crystals as we scaled the cells. Such steps turned up with Be, Na, Mg, K, Ca, Cr, Mn, Fe, Co, Ni, Rb, Sr, Tc, Ru, Pd, In, Sn, Cs, Ba, Eu, Re, Os, Tl and Pb, though seldom with some of them. Smaller ones, of up to about 7 meV per atom, also turned up with some of the other elements, most often Mo and W."}, "notes": ["The dispersion term of r²SCAN+D4 can change abruptly with an atom's number of neighbours. As we scaled measured crystals' cells, this put steps of up to 12 meV per atom in the energies of some with K. We didn't check this crystal or its elements' references for such a step. One could make its cell and energy wrong."], "values": {"volume_Å3_per_atom": 11.9, "density_g_per_cm3": 2.35, "formation_energy_eV_per_atom": -2.599, "band_gap_eV": 5.93, "least_direct_gap_eV": 5.93, "magnetic_order": "none"}, "structure": {"cell": {"a": 9.237, "b": 6.629, "c": 21.061, "beta": 94.64}, "sites": [["K", "4e", 0.0663, 0.0585, 0.2642], ["K", "4e", 0.2298, 0.696, 0.5377], ["K", "4e", 0.4, 0.6903, 0.3828], ["B", "4e", 0.0177, 0.2026, 0.1121], ["B", "4e", 0.1043, 0.1416, 0.9008], ["B", "4e", 0.148, 0.0039, 0.4219], ["B", "4e", 0.2031, 0.0727, 0.6676], ["B", "4e", 0.2604, 0.24, 0.5718], ["B", "4e", 0.3334, 0.2481, 0.9643], ["B", "4e", 0.3532, 0.7088, 0.2163], ["B", "4e", 0.4139, 0.024, 0.2788], ["B", "4e", 0.4864, 0.2205, 0.3722], ["O", "4e", 0.0164, 0.0042, 0.8692], ["O", "4e", 0.06, 0.1564, 0.3945], ["O", "4e", 0.0822, 0.1914, 0.6691], ["O", "4e", 0.1141, 0.6939, 0.9137], ["O", "4e", 0.1219, 0.1916, 0.0629], ["O", "4e", 0.2217, 0.9181, 0.709], ["O", "4e", 0.23, 0.0953, 0.9352], ["O", "4e", 0.2723, 0.0468, 0.458], ["O", "4e", 0.3032, 0.1164, 0.6234], ["O", "4e", 0.3195, 0.8769, 0.2575], ["O", "4e", 0.3639, 0.2083, 0.0323], ["O", "4e", 0.3809, 0.1077, 0.337], ["O", "4e", 0.392, 0.7181, 0.6543], ["O", "4e", 0.4684, 0.227, 0.9333], ["O", "4e", 0.4694, 0.5863, 0.25]], "relaxed_in": "r²SCAN+D4", "starting_structure": "one from the Crystallography Open Database (Filatov et al., 2004), in which we moved two misplaced O atoms to complete its borate groups", "before_relaxation": {"space_group": "P2_1/c", "cell": {"a": 9.319, "b": 6.648, "c": 21.094, "beta": 94.38}, "sites": [["K", "4e", 0.0681, 0.0364, 0.2601], ["K", "4e", 0.2305, 0.6987, 0.5378], ["K", "4e", 0.4034, 0.6857, 0.3836], ["B", "4e", 0.0176, 0.2026, 0.112], ["B", "4e", 0.106, 0.1423, 0.9003], ["B", "4e", 0.1471, 0.0038, 0.4208], ["B", "4e", 0.2006, 0.0729, 0.6672], ["B", "4e", 0.255, 0.2394, 0.5708], ["B", "4e", 0.3315, 0.2496, 0.9634], ["B", "4e", 0.3526, 0.7031, 0.2159], ["B", "4e", 0.4161, 0.0157, 0.279], ["B", "4e", 0.4854, 0.2147, 0.3722], ["O", "4e", 0.0178, 0.0047, 0.8698], ["O", "4e", 0.0616, 0.157, 0.3927], ["O", "4e", 0.0824, 0.194, 0.6693], ["O", "4e", 0.1127, 0.6931, 0.9129], ["O", "4e", 0.1206, 0.1919, 0.0627], ["O", "4e", 0.2214, 0.916, 0.7075], ["O", "4e", 0.2298, 0.0962, 0.9343], ["O", "4e", 0.2695, 0.0461, 0.4576], ["O", "4e", 0.2992, 0.1155, 0.6224], ["O", "4e", 0.3292, 0.8743, 0.2507], ["O", "4e", 0.36, 0.2093, 0.0316], ["O", "4e", 0.3835, 0.098, 0.3376], ["O", "4e", 0.3934, 0.7232, 0.6542], ["O", "4e", 0.4656, 0.2299, 0.9328], ["O", "4e", 0.4668, 0.5771, 0.2489]]}}, "notes_on_the_results": {"notes": ["Relaxed KB₃O₅: space group P2_1/c, 108 atoms in the primitive cell, 11.90 Å³ per atom, 2.35 g/cm³", "Neighbours: K1 has 7 O at 2.61 to 3.19 Å [1 more O at 3.56 Å]. K2 and K3 have 10 O at 2.71 to 3.45 Å [1 more O at 3.73 to 3.76 Å]. B1, B6 and B7 have 4 O at 1.46 to 1.49 Å. B2, B3, B4, B5, B8 and B9 have 3 O at 1.35 to 1.40 Å. O1, O2 and O13 have 2 B at 1.36 to 1.47 Å (120 to 129° apart) and 2 K (1 at 2.78 to 2.88 and 1 at 3.28 to 3.45 Å). O3, O4 and O7 have 2 B at 1.35 to 1.49 Å (122 to 133° apart) and 2 K at 2.61 to 2.90 Å. O5, O6 and O15 have 2 B at 1.35 to 1.48 Å (122 to 124° apart) and 1 K at 2.77 to 3.00 Å. O8, O9, O12 and O14 have 2 B at 1.36 to 1.47 Å (119 to 125° apart) and 2 K at 2.81 to 3.36 Å. O10 and O11 have 2 B at 1.36 to 1.46 Å (118 to 126° apart) and 2 K at 2.64 to 2.96 Å. The shortest K–B distance is 3.10 Å and K–K 3.57 Å.", "DFT ends in this structure both from the starting structure and from a learned potential's guess.", "Formation energy: −2.599 eV per atom, from bcc K (space group Im-3m), α-rhombohedral B (space group R-3m) and O₂ molecules.", "Magnetism: no moments survive from a start with parallel spins.", "Band gap (r²SCAN+D4): 5.93 eV, direct, at Γ."]}, "run_times": {"this_calculation": ["The learned potential PET-MAD, first guess at the structure, which DFT may not use (108 atoms): 45 s on 4 vCPUs (AMD EPYC).", "r²SCAN+D4 single point, 3 runs (108 atoms): from 26 s to 42 s (both of those: 8 k-points, spin-polarised) on 16 vCPUs (AMD EPYC), summing to 1.8 min.", "r²SCAN+D4 relaxation, 2 runs (108 atoms, 6 steps): 23 s (9 k-points) and 29 s (8 k-points) on 16 vCPUs (AMD EPYC).", "r²SCAN+D4 single point with band energies, 2 runs (108 atoms, 8 k-points): 16 s (bands at 5 k-points) and 59 s (bands at 54 k-points) on 16 vCPUs (AMD EPYC).", "Together these used 65 vCPU-minutes."]}}